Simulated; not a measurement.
{"material": "Ag₃In on AlN(0001)", "family": "contacts to nitride semiconductors", "design": {"semiconductor": "AlN", "face": "(0001)", "contact": "Ag3In"}, "name": "Ag₃In on AlN(0001)", "semiconductor": "AlN", "semiconductor_face": "(0001)", "contact": "Ag3In", "contact_structure": "relaxed from COD 1510013", "contact_space_group": "Pm-3m", "spin": "none, so any magnetic order is left out", "terminating_element": null, "segregated_element": null, "method": "Periodic cells of alternating semiconductor and contact, each with two interfaces and its own orientation of the contact, which takes the strain. The learned potential PET-MAD chose each cell's endings and arrangement. Our DFT code then relaxed all but the semiconductor's middle in r²SCAN (PAW, 480 eV). A barrier joins r²SCAN's Fermi level to the bulk's HSE06 band edges through the electrostatic potential in that middle, with spin–orbit coupling in the valence edge. It is the named face's, and the interface energy is the mean of that face's and the opposite one's. The interface energy is against the bulk semiconductor and the strained contact, whose strain energy is the learned potential's, at the chemical potentials given, which are in the middle of any range that is left free, and against the pure element for any added atoms. That with no reservoir has each cell at the potentials that favour it least, of those that the two crystals allow. A relaxation has settled once its forces are under 0.12 eV/Å and the next step promises under 0.03 eV, or once they are under 0.35 eV/Å and two steps have gained under 0.03 eV.", "check_against_measurements": {"summary": "This method failed its comparison with measurements on such contacts. Against published electron barriers of 13 contacts on GaN and AlN, it was 1.16 eV off (root mean square), though studies of n-type and p-type layers differ by more than that among themselves. Within one study, the difference between two contacts was 1.00 eV off, which is worse than the 0.42 eV of predicting none. AlGaN₂, BN, most compounds and interface energies are unchecked. That comparison came before the search was made to favour stoichiometric faces, and a rerun of most of its cases was still worse than predicting none. The calculated gaps of GaN and AlN are 3.15 and 5.61 eV, against a measured 3.43 (Liu et al., MRS Proceedings) and 6.02 (Physical Review B 82, 075208, 2010). So these values are this method's, and aren't known to be a real contact's.", "properties": {}}, "notes": ["with one cell, the barrier is that of the arrangement found, and another search could give a different one", "on this polar face the barrier is rough, as the potential's slope in the semiconductor's middle is followed in a straight line to the face", "every interface is clean and at 0 K; the search lets the outer 3 to 4 Å of each crystal mix, which for a reactive metal can take up most or all of the contact, as that may be only 11 Å thick", "the search is short and can miss the lowest arrangement, and the barriers have no image lowering or band bending", "the k-mesh is shifted to leave out the zone's centre, so states at a band's very edge aren't sampled; a negative barrier means that the Fermi level lies in the band, and its size is rough", "VASP supplied the band edges' small steps from the k-mesh to the true extrema, and the spin–orbit shift", "in choosing the cells, any more or less N than a stoichiometric face has was priced at whichever end of the semiconductor's range of chemical potentials favours it least", "the search could add or remove outer atoms, so the element that meets the contact needn't be the one that usually ends this face"], "electron_barrier_eV": 2.33, "hole_barrier_eV": 3.28, "hse06_band_gap_eV": 5.61, "interface_energy_J_per_m2": 1.72, "interface_energy_with_no_reservoir_J_per_m2": 1.8, "values_are": "means over the cells", "cells_without_a_result": 0, "barrier_standard_error_eV": 0.27, "barrier_standard_error_is": "from the 0.27 eV by which such a contact's cells usually scatter", "chemical_potentials_against_the_elements_eV": {"Al": -1.63, "N": -1.63, "Ag": -0.03, "In": -0.08}, "cells": [{"contact_face": "(111)", "contact_strains_percent": [4.9, 4.9], "area_angstrom2": 33.4, "formula": "Ag15Al36In9N36", "electron_barrier_eV": 2.33, "hole_barrier_eV": 3.28, "interface_energy_J_per_m2": 1.72, "rough_electron_barrier_at_the_opposite_face_eV": 3.47, "k_mesh": [6, 6, 1], "largest_force_eV_per_angstrom": 0.018, "relaxation_settled": true, "thickest_mixed_layer_angstrom": 0.0, "contact_atoms": 24, "contact_atoms_over_3.6_angstrom_from_the_semiconductors": 16, "structure_from_the_learned_potential": {"lattice_angstrom": [[6.212, 0.0, 0.0], [-3.106, 5.38, 0.0], [-1.563, 0.94, 36.946]], "species": ["In", "Ag", "Ag", "Ag", "Ag", "In", "In", "In", "N", "N", "N", "N", "Al", "Al", "Al", "Al", "N", "N", "N", "N", "Al", "Al", "Al", "Al", "N", "N", "N", "N", "Al", "Al", "Al", "Al", "N", "N", "N", "N", "Al", "Al", "Al", "Al", "N", "N", "N", "N", "Al", "Al", "Al", "Al", "N", "N", "N", "N", "Al", "Al", "Al", "Al", "N", "N", "N", "N", "Al", "Al", "Al", "Al", "N", "N", "N", "N", "Al", "Al", "Al", "Al", "N", "N", "N", "N", "Al", "Al", "Al", "Al", "Ag", "Ag", "In", "In", "Ag", "Ag", "Ag", "In", "Ag", "Ag", "Ag", "In", "Ag", "Ag", "Ag", "In"], "cartesian_positions_angstrom": [[1.547, 4.478, -14.957], [-0.034, 1.799, -14.788], [-1.562, 4.451, -14.789], [3.121, 1.804, -14.788], [-1.558, 2.688, -12.482], [0.014, 0.001, -12.432], [1.545, 2.664, -12.434], [3.087, 0.007, -12.432], [0.0, -0.003, -10.236], [3.104, -0.003, -10.235], [1.552, 2.686, -10.236], [4.658, 2.686, -10.216], [-1.554, 4.46, -9.664], [-0.017, 1.799, -9.664], [3.121, 1.799, -9.665], [1.552, 4.48, -9.657], [1.553, 4.481, -7.767], [-1.553, 4.485, -7.762], [0.003, 1.789, -7.763], [3.102, 1.79, -7.763], [-1.554, 2.688, -7.178], [0.002, -0.001, -7.17], [3.103, -0.0, -7.171], [1.552, 2.686, -7.17], [-0.001, -0.002, -5.272], [-1.553, 2.688, -5.275], [3.106, -0.002, -5.273], [1.553, 2.689, -5.272], [1.552, 4.482, -4.68], [3.106, 1.792, -4.682], [-1.553, 4.481, -4.682], [-0.001, 1.792, -4.682], [1.553, 4.483, -2.781], [3.106, 1.793, -2.781], [-1.553, 4.483, -2.781], [0.0, 1.793, -2.781], [0.0, 0.0, -2.193], [-1.553, 2.69, -2.193], [3.106, 0.0, -2.193], [1.553, 2.69, -2.193], [0.0, 0.0, -0.294], [-1.553, 2.69, -0.294], [3.106, 0.0, -0.294], [1.553, 2.69, -0.294], [1.553, 4.483, 0.294], [3.106, 1.793, 0.294], [-1.553, 4.483, 0.294], [0.0, 1.793, 0.294], [1.553, 4.483, 2.193], [3.106, 1.793, 2.193], [-1.553, 4.483, 2.193], [0.0, 1.793, 2.193], [0.0, 0.0, 2.781], [-1.553, 2.69, 2.781], [3.106, 0.0, 2.781], [1.553, 2.69, 2.781], [-0.001, -0.0, 4.69], [-1.554, 2.689, 4.69], [3.105, -0.0, 4.691], [1.552, 2.689, 4.692], [1.552, 4.483, 5.26], [3.106, 1.793, 5.26], [-1.554, 4.482, 5.259], [-0.002, 1.793, 5.26], [-1.554, 4.484, 7.178], [1.553, 4.485, 7.18], [-0.003, 1.793, 7.179], [3.107, 1.793, 7.181], [1.551, 2.69, 7.727], [3.104, -0.001, 7.734], [-1.553, 2.693, 7.74], [0.001, 0.0, 7.74], [1.551, 2.688, 9.655], [3.104, -0.001, 9.667], [-1.554, 2.692, 9.673], [-0.001, 0.0, 9.673], [1.548, 4.476, 10.244], [3.098, 1.792, 10.244], [0.004, 1.796, 10.258], [-1.553, 4.485, 10.284], [1.596, 0.95, 12.745], [0.038, 3.663, 12.746], [4.799, 1.026, 12.837], [3.122, 3.642, 12.856], [1.558, 2.733, 15.142], [6.225, 0.02, 15.19], [4.649, 2.76, 15.191], [3.067, 0.023, 15.193], [3.089, 1.826, 17.503], [-1.566, 4.522, 17.528], [1.534, 4.518, 17.504], [-0.006, 1.835, 17.468], [-0.02, 3.574, 19.812], [4.683, 0.958, 19.804], [1.493, 0.959, 19.814], [3.086, 3.622, 19.81]]}, "structure_relaxed_in_r2scan": {"lattice_angstrom": [[6.212, 0.0, 0.0], [-3.106, 5.38, 0.0], [-1.577, 0.922, 36.956]], "species": ["In", "Ag", "Ag", "Ag", "Ag", "In", "In", "In", "N", "N", "N", "N", "Al", "Al", "Al", "Al", "N", "N", "N", "N", "Al", "Al", "Al", "Al", "N", "N", "N", "N", "Al", "Al", "Al", "Al", "N", "N", "N", "N", "Al", "Al", "Al", "Al", "N", "N", "N", "N", "Al", "Al", "Al", "Al", "N", "N", "N", "N", "Al", "Al", "Al", "Al", "N", "N", "N", "N", "Al", "Al", "Al", "Al", "N", "N", "N", "N", "Al", "Al", "Al", "Al", "N", "N", "N", "N", "Al", "Al", "Al", "Al", "Ag", "Ag", "In", "In", "Ag", "Ag", "Ag", "In", "Ag", "Ag", "Ag", "In", "Ag", "Ag", "Ag", "In"], "cartesian_positions_angstrom": [[1.564, 4.485, -15.03], [-0.009, 1.804, -14.774], [-1.556, 4.46, -14.788], [3.114, 1.809, -14.785], [-1.551, 2.688, -12.474], [0.008, -0.001, -12.42], [1.556, 2.686, -12.421], [3.105, 0.001, -12.413], [0.001, 0.0, -10.218], [3.105, 0.0, -10.216], [1.553, 2.687, -10.22], [4.659, 2.689, -10.193], [-1.554, 4.464, -9.661], [-0.016, 1.801, -9.662], [3.122, 1.802, -9.662], [1.554, 4.482, -9.653], [1.553, 4.482, -7.752], [-1.554, 4.486, -7.75], [0.003, 1.791, -7.75], [3.102, 1.791, -7.75], [-1.553, 2.689, -7.179], [0.002, 0.001, -7.169], [3.103, 0.001, -7.169], [1.552, 2.687, -7.168], [-0.001, -0.0, -5.265], [-1.553, 2.69, -5.27], [3.106, -0.0, -5.265], [1.553, 2.69, -5.265], [1.553, 4.483, -4.684], [3.106, 1.794, -4.685], [-1.553, 4.482, -4.686], [-0.001, 1.793, -4.685], [1.553, 4.483, -2.781], [3.106, 1.793, -2.781], [-1.553, 4.483, -2.781], [0.0, 1.793, -2.781], [0.0, 0.0, -2.193], [-1.553, 2.69, -2.193], [3.106, 0.0, -2.193], [1.553, 2.69, -2.193], [0.0, 0.0, -0.294], [-1.553, 2.69, -0.294], [3.106, 0.0, -0.294], [1.553, 2.69, -0.294], [1.553, 4.483, 0.294], [3.106, 1.793, 0.294], [-1.553, 4.483, 0.294], [0.0, 1.793, 0.294], [1.553, 4.483, 2.193], [3.106, 1.793, 2.193], [-1.553, 4.483, 2.193], [0.0, 1.793, 2.193], [0.0, 0.0, 2.781], [-1.553, 2.69, 2.781], [3.106, 0.0, 2.781], [1.553, 2.69, 2.781], [-0.001, 0.001, 4.685], [-1.554, 2.69, 4.684], [3.105, 0.001, 4.686], [1.552, 2.69, 4.686], [1.552, 4.484, 5.267], [3.106, 1.794, 5.269], [-1.554, 4.483, 5.267], [-0.002, 1.794, 5.267], [-1.554, 4.484, 7.171], [1.552, 4.485, 7.173], [-0.003, 1.795, 7.172], [3.105, 1.795, 7.176], [1.55, 2.691, 7.751], [3.103, -0.0, 7.754], [-1.554, 2.693, 7.761], [0.001, 0.002, 7.754], [1.549, 2.692, 9.659], [3.105, -0.002, 9.663], [-1.552, 2.695, 9.672], [0.003, 0.003, 9.66], [1.556, 4.485, 10.263], [3.1, 1.792, 10.271], [0.003, 1.793, 10.282], [-1.555, 4.49, 10.299], [1.626, 0.956, 12.72], [0.063, 3.663, 12.746], [4.79, 0.999, 12.828], [3.139, 3.634, 12.837], [1.588, 2.736, 15.18], [6.228, 0.011, 15.191], [4.635, 2.754, 15.2], [3.063, 0.017, 15.241], [3.102, 1.807, 17.56], [-1.578, 4.508, 17.566], [1.549, 4.524, 17.551], [0.004, 1.838, 17.428], [-0.018, 3.531, 19.8], [4.723, 0.975, 19.816], [1.458, 0.962, 19.818], [3.082, 3.598, 19.85]]}}], "notes_on_the_results": {"notes": ["the search could add or remove atoms at the chemical potentials given, as if from a reservoir, and the interface energy includes what that gained; had the two crystals been their only source, with pure elements left over, the same cells would give 1.80 J/m², or less if those elements reacted in turn"]}, "run_times": ["structure search with the learned potential PET-MAD (96 atoms): 360 s on 16 vCPUs (AMD EPYC).", "r²SCAN relaxation in our DFT code (96 atoms): 172 s on 16 vCPUs (AMD EPYC).", "r²SCAN single point in our DFT code (96 atoms): 270 s on 16 vCPUs (Intel Xeon)."]}